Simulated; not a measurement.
{"formula": "MnS", "space_group": "Fm-3m", "property": "an insulator's band gap by Slater's half-occupation idea, a semilocal stand-in for GW", "method": {"name": "the DFT-1/2 method, starting from the crystal as relaxed in r²SCAN", "program": "VASP 6.6.1; Quantum ESPRESSO 7.5 for the free atoms' tabulated potentials", "run_in": "PBEsol-1/2", "in_general": "Ferreira, Marques and Teles's method (2008) adds to PBEsol the change in an atom's potential on losing half an electron, cut off to give the widest gap. It is self-consistent, without spin–orbit coupling. Quantum ESPRESSO's atomic code gives that change in the potential, and VASP the levels. Our own scripts trim the change, add it to the PAW data, choose the shells and radii, and find the band edges.", "caveats": ["Its base functional and its rule for d shells were kept here partly because the alternatives overshot measured gaps further, and this crystal may have been among those compared."]}, "caution": "Some of these results are doubtful; see the notes after them.", "values": {"band_gap_in_PBEsol-1/2_in_eV": 1.77, "excess_of_the_least_direct_gap_over_the_band_gap_in_PBEsol-1/2_in_eV": 0.13}, "structure": {"cell": {"a": 5.169}, "sites": [["Mn", "4a", 0, 0, 0], ["S", "4b", 0.5, 0.5, 0.5]], "relaxed_in": "r²SCAN", "starting_structure": "a measured one from the Crystallography Open Database"}, "notes_on_the_results": {"notes": ["Band gap in PBEsol-1/2, by VASP, on the structure and in the magnetic order that r²SCAN gave: 1.77 eV, indirect. The least direct gap is 1.90 eV. That is in the zone of the magnetic cell, which is twice as large as the crystal's primitive cell and folds its bands.", "In plain PBEsol, the valence top's projection on the atoms' orbitals is 51% S p and 46% Mn d. Half an electron was taken from each of S 3p and Mn 3d.", "The radii were scanned on a coarser k-mesh, where plain PBEsol gives a gap of 0.67 eV. Each shell was scanned with the other kept shells corrected. With S 3p's potential cut off at 1.62, 1.90 and 2.22 Å, the gap is 1.71, 1.76 and 1.57 eV, against 0.71 without it, so 1.82 Å was taken, at the peak of a curve through those. With Mn 3d's potential cut off at 0.49, 0.57 and 0.67 Å, the gap is 1.75, 1.77 and 1.74 eV, against 1.68 without it, so 0.56 Å was taken, at the peak of a curve through those.", "With the correction, the projection is 57% Mn d and 41% S p at the valence top, and 92% Mn d at the conduction bottom. Both edges have much Mn d in them. The correction lowers all of a shell's orbitals alike, so the method is unreliable for such a gap.", "The method is poor for magnets. In our tests the gaps of Fe₂O₃, MnO and NiO lay 0.6, 1.6 and 3.3 eV under the measured ones, Cr₂O₃'s wasn't widened, and CoO's and EuO's stayed closed. Both spins have the same correction here, but Doumont, Tran and Blaha (2019) did little better on the first five with one that depends on the spin.", "Band gap in r²SCAN itself, by our DFT code in the ground state: 1.71 eV, indirect.", "Moments within atomic spheres in PBEsol-1/2: Mn 4.31 μB (r²SCAN has 4.30)."], "on_the_method": {"caveats": ["With the correction, the projection is 57% Mn d and 41% S p at the valence top, and 92% Mn d at the conduction bottom. Both edges have much Mn d in them. The correction lowers all of a shell's orbitals alike, so the method is unreliable for such a gap.", "The method is poor for magnets. In our tests the gaps of Fe₂O₃, MnO and NiO lay 0.6, 1.6 and 3.3 eV under the measured ones, Cr₂O₃'s wasn't widened, and CoO's and EuO's stayed closed. Both spins have the same correction here, but Doumont, Tran and Blaha (2019) did little better on the first five with one that depends on the spin."]}}, "run_times": {"this_calculation": ["VASP, PBEsol-1/2 ground state and band-edge search, with the coarser runs that choose the correction (4 atoms, 196 k-points, spin-polarised): 4.6 min on 16 vCPUs (Intel Xeon)."]}}